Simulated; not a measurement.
{"formula": "Y2CdGe2", "space_group": "P4/mbm", "property": "surface energy and work function", "of": {"face": "(1 0 0)", "termination": "half a plane of Cd, with Ge at 0.88 Å beneath it as cut"}, "method": {"name": "r²SCAN on a slab", "program": "dft", "known_error": "In our r²SCAN tests, work functions were 0.2 eV too low on average and up to 0.7 (37 faces of 16 crystals), and five elements' mean surface energies within 21% of measurement; compounds' are untested."}, "notes": ["The surface stress is rough: in our test on one face of a metal, it went from 0.8 to 1.9 N/m with the mesh and the thickness.", "The cut leaves half of one plane on each side, and a face that ends in a whole plane can have very different values.", "The slab is bare and stoichiometric. A learned potential (PET-OMat) chose its cut and starting positions, from which r²SCAN relaxed it. A reconstruction may have been missed, and no other thickness was tried."], "structure": {"cell": {"a": 7.296, "c": 4.198}, "sites": [["Y", "4g", 0.1789, 0.6789, 0], ["Cd", "2b", 0, 0, 0.5], ["Ge", "4h", 0.379, 0.879, 0.5]], "relaxed_in": "r²SCAN", "starting_structure": "a calculated one from the Materials Project", "slab": {"atoms": 40, "thickness_A": 14.6, "surface_cell": {"a": 4.2, "b": 14.59, "gamma": 90.0}}}, "values": {"surface_energy_J_per_m2": 1.14, "work_function_eV": 4.01, "tensile_surface_stress_averaged_over_directions_N_per_m": 0.5, "outer_atoms_move_out_from_slab_middle_A": {"Cd": -0.1}}, "ground_state": {"method": "r²SCAN", "program": "dft", "energy_above_hull_meV_per_atom": 0, "magnetic_order": "none"}, "notes_on_the_results": {"notes": ["The cut breaks 13.1 Y–Cd (3.41 Å), 13.1 Y–Ge (3.06 Å), 6.5 Cd–Ge (2.90 Å), 3.3 Ge–Ge (2.50 Å) and 3.3 Y–Y (3.69 Å) bonds per nm², for the two new faces together.", "Another cut of this face gives 1.14 J/m², as the mean of its two sides."]}, "run_times": {"this_property": ["The learned potential PET-OMat, first guess at the structure, which DFT may not use (10 atoms): 8 s on 4 vCPUs (AMD EPYC).", "The learned potential PET-OMat, screening and relaxations of candidate slabs, 4 runs (at most 112 atoms): from 24 s (1 face) to 4.0 min (11 faces) on 16 vCPUs, summing to 6.0 min.", "r²SCAN relaxation in a fixed cell, 5 runs (cell with vacuum, 5 steps): from 30 s (30 atoms, 25 k-points) to 56 s (30 atoms, 36 k-points) on 16 vCPUs (AMD EPYC), summing to 3.6 min.", "r²SCAN single point, 9 runs: from 11 s (10 atoms, 936 k-points) to 57 s (30 atoms, 78 k-points, cell with vacuum) on 16 vCPUs (AMD EPYC), summing to 5.2 min.", "Together these used 4.0 vCPU-hours.", "These runs were for 5 cuts of its faces together."]}}